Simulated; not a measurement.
{"formula": "CrNi3Rh12", "space_group": "P4/mmm", "property": "band gap", "method": {"name": "HSE06, without phonons or spin–orbit coupling", "program": "dft", "known_error": "In our tests HSE06 closed several narrow gaps, of up to 0.3 eV, and an optical one of 0.75 eV. A zero can also be false where the real crystal has a lower symmetry."}, "notes": ["The remaining notes are on the crystal's structure and ground state.", "r²SCAN puts the magnetic metals Cr, Fe and Co too low in energy beside many of their compounds, so one that has been made can seem unstable, most of all where that element is among its competing phases.", "r²SCAN can give a metal moments that are too large, or that the real one lacks, and can choose the wrong order."], "values": {"band_gap_eV": 0.0}, "structure": {"cell": {"a": 3.756, "c": 15.012}, "sites": [["Cr", "1a", 0, 0, 0], ["Ni", "1b", 0, 0, 0.5], ["Ni", "2g", 0, 0, 0.2522], ["Rh", "1c", 0.5, 0.5, 0], ["Rh", "1d", 0.5, 0.5, 0.5], ["Rh", "2h", 0.5, 0.5, 0.2504], ["Rh", "4i", 0, 0.5, 0.1261], ["Rh", "4i", 0, 0.5, 0.3756]], "relaxed_in": "r²SCAN", "starting_structure": "a calculated one from the Alexandria database"}, "ground_state": {"method": "r²SCAN", "program": "dft", "energy_above_hull_meV_per_atom": 13, "band_gap_eV": 0.0, "magnetic_order": "ferrimagnetic"}, "notes_on_the_results": {"notes": ["Neither spin has a gap at the Fermi level in HSE06."]}, "run_times": {"this_property": ["HSE06 single point with band energies (16 atoms, 98 k-points, bands at 12 k-points, spin-polarised): 37 min on 16 vCPUs (Intel Xeon).", "HSE06 single point (16 atoms, 98 k-points, spin-polarised): 92 s on 16 vCPUs (Intel Xeon).", "Together these used 10 vCPU-hours."]}}